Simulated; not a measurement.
{"formula": "Hf3CuO", "space_group": "Cmcm", "property": "Bader charges", "method": {"name": "r²SCAN, with Bader's analysis of the density", "program": "our DFT code", "known_error": "In our tests on over 100 crystals, our DFT code's and VASP's mean charges of an element differed by 0.01 e in the median, and by about 0.3 e at most, in perchlorates, where our DFT code's match a calculation with all the electrons."}, "notes": ["A Bader charge is not an oxidation state: in a salt it's usually smaller, and in an alloy it also counts how the atoms share the space.", "Our own script averages the atoms' charges, and gives any maximum of the density on a bond between two like atoms of a non-metal or metalloid to those atoms.", "Electrons between the atoms, as in an electride, count as an atom's unless the density has a maximum there.", "The values leave out spin–orbit coupling."], "structure": {"cell": {"a": 3.335, "b": 10.881, "c": 8.677}, "sites": [["Hf", "4c", 0, 0.0583, 0.25], ["Hf", "8f", 0, 0.3662, 0.0534], ["Cu", "4c", 0, 0.7512, 0.25], ["O", "4a", 0, 0, 0]], "relaxed_in": "r²SCAN", "starting_structure": "a calculated one from the Alexandria database"}, "values": {"mean_charges_e": {"Hf": 1.13, "Cu": -1.86, "O": -1.53}, "mean_basin_volumes_Å3": {"Hf": 16.1, "Cu": 20.2, "O": 10.2}}, "ground_state": {"method": "r²SCAN", "program": "our DFT code", "energy_above_hull_meV_per_atom": 31, "magnetic_order": "none"}, "run_times": {"this_property": ["Our DFT code, r²SCAN single point with Bader charges (10 atoms, 600 k-points): 46 s on 4 vCPUs (AMD EPYC)."]}}